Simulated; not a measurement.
{"property": "capture of carriers at a defect's level", "host": "rhombohedral LaAlO₃", "formula": "LaAlO3", "space_group": "R-3c", "defect": "N on a site of O", "symbol": "N_O", "level": "(+3/+2)", "method": "Every value is calculated by DFT, and not measured, in our plane-wave PAW DFT code. Each is under its method's name: the screened hybrid HSE06; DD-r²SCAN, which is r²SCAN with a share of 1/ε∞ = 0.226 of unscreened exact exchange; the middle-range hybrid HISS; or plain r²SCAN, whose gap is too narrow. The cell has 160 sites, on r²SCAN's lattice, with one mean-value k-point and smooth cutoffs centred on 510 eV (HSE06 and HISS) and 540 eV (DD-r²SCAN and r²SCAN). Each charge's start came from a search of many sites, shapes and spins in r²SCAN and HSE06, on an earlier build. HSE06 relaxed those starts. To find two states that a downhill path joins, one charge's structure is then given the other charge and relaxed. Each method relaxed both states at those spins, and followed each along the line through the minima, with closed shells kept unpolarised. Lower electronic states were searched for at both minima's structures, and not at the other points. The points take a looser SCF tolerance than the default, which moved a test's energy by under 0.2 meV. Where the carrier leaves its orbital on the defect, the difference of the two curves is extended as a straight line. Levels have Kumagai and Oba's correction (Phys. Rev. B 89, 195205), and count from that method's own band edges. The ions beyond the cell are added, as a second vibration that a point charge displaces, to the relaxation energies, Huang–Rhys factors, light, barriers and cross-sections. Cross-sections follow Alkauskas, Yan and Van de Walle (Phys. Rev. B 90, 075202), on each method's anharmonic curves. All take HSE06's electron–phonon coupling with the bands within 26 meV of the edge, uncorrected for the cell's charge, and a point charge's Sommerfeld factor at HSE06's harmonic mean mass. That analysis is by our own code. There is no spin–orbit coupling, dispersion term, vibrational entropy or narrowing of the gap by vibrations.", "lab_check": {"result": "This kind missed most of the marks that were set before it was compared with measurements. Only its levels passed. The figures are HSE06's, mostly for Si, Ge and GaN, and no gate oxide or silicon nitride was checked.", "levels": "Passed in HSE06 and DD-r²SCAN, and missed in the other two. 55 of 57 were found, and missed by 0.13 eV on average (10% of the gap), and by up to 0.67. DD-r²SCAN's missed by 0.13, HISS's by 0.18 and r²SCAN's by 0.28. Differences within a host missed by 0.14 eV, which is 90% of their mean size, though those over 0.2 eV had the right sign in 93% of pairs. The only three in oxides (Ga₂O₃ and ZnO) were all about 0.4 eV too shallow (34 to 71% of their depth). HSE06's gaps of GaN and AlN are 8% too narrow, and the other hybrids' 5 to 16% too wide. Oxides' gaps may be further off.", "relaxation_energies": "Missed. 20 were too large by 0.17 eV on average (53% of the measured mean), as an offset and not a factor, and the other hybrids' were larger still. In GaN about 0.07 eV of that comes from how the measured ones are defined. Changes within a host were good to 28%, and those over 0.1 eV had the right sign in 96% of pairs. Ten phonon energies were 37% too low, largely as they leave out the ions beyond the cell.", "light": "Missed. All 16 energies were too low, by 0.45 eV on average (17%; DD-r²SCAN's missed by 12% and HISS's by 11%) and by up to 1.3 in ZnO, though changes over 0.2 eV within a host all had the right sign. Ten widths in GaN were within 11% on average, but their order was unreliable.", "cross_sections": "Missed badly. 30 of 44 got a value. The 16 that release under three times their relaxation energy were off by a median factor of 10, and by up to 10⁵. The other 14 were off by a median factor of about 6,000, and by up to 10¹⁰ or more, nearly all too low, as were all 7 at attractive centres.", "barriers": "Missed. The cross-sections' own had a value for only 11, which missed by 0.02 eV on average, or as much as their size. Of the 16 classical barriers on the curves, 8 were under 0.1 eV, and the rest were 0.12 to 2.3 eV. So a high barrier or a small cross-section here doesn't show that the real capture is slow."}, "known_error": "A random sample, of 69 levels of 25 defects, was repeated in HSE06 in a cell about twice as large, at one k-point. In gaps over 2 eV the levels moved by 0.3% of the gap on average, the relaxation energies by 1.5% of their mean and the barriers by 5% of theirs. In narrower gaps those were 1.3%, 7% and 27%, the last mostly in a few cases. Cross-sections typically moved under twofold, but at worst by over 10⁵ (in Ge). By the later, fuller set of those repeats, about one in nine distances between the minima, and one in seven Huang–Rhys factors, moved by 10% or more. Searching 26 crossings in all coordinates changed their barriers by about 20% of their mean, and lowered 5 by over 0.1 eV. In a small cell, VASP's HSE06 repeated 172 sums of the two relaxation energies to 0.3% of their mean in the wider gaps, and to 0.5% in the narrower. In one more it ended in another electronic state, and was 55% higher. A barrier that rests on an extended curve is rough. Searching 61 defects again, with three times the random moves, found a lower state at 7 of their 183 stable charges (4%).", "definitions": "Q is the mass-weighted distance along the straight line from the higher charge's minimum (x = 0) to the lower's (x = 1). A charge's relaxation energy is its energy at the other's structure above its own minimum. Its phonon energy is from the cell's curvature along Q about that minimum, and its Huang–Rhys factor counts the phonons in its relaxation. A barrier on the curves is the least classical energy at which the two states meet, with the carrier at its band's edge. Tunnelling or a crossing off the line can make a real activation energy far lower, and a repulsive centre's field adds to it. Marcus's is (released − λ)²/4λ, for the mean relaxation energy λ, where the two are within twofold. A capture is inverted if it releases more than the final charge's relaxation energy. Light's energies are vertical ones, between the level and that band's edge. They're given where they lie in the gap and both charges keep the carrier on the defect, and don't show that it glows. A width is at half height, for a Gaussian. It takes one vibration along the line for all those in the cell, and so is narrower than they would give wherever soft and stiff ones both take part. A cross-section is for direct capture by many phonons alone, into one final structure, and is the coefficient over √(3kT/m), with the density-of-states mass. It leaves out capture through excited or hydrogen-like states, other vibrations, Auger capture and light, so a real one can be far larger. The carrier is taken to be in its band, though many oxides trap holes by themselves. A host's atom between the sites, with an empty site beside it, has sometimes just swung aside by about 1 Å, with its bonds whole. A small v is a vacancy.", "notes_with_values_in_HSE06_unless_they_name_another_method": ["Some of these results are doubtful; see the notes after them."], "band_gap_eV": {"HSE06": 5.47, "DD-r²SCAN": 6.24, "HISS": 6.16, "r²SCAN": 4.39}, "level_above_valence_band_eV": {"HSE06": 0.67, "DD-r²SCAN": 0.89, "HISS": 1.13, "r²SCAN": -0.35}, "distance_between_the_minima_u½Å": {"HSE06": 8.28, "DD-r²SCAN": 7.24, "HISS": 7.62, "r²SCAN": 7.21}, "longest_move_of_an_atom_Å": {"HSE06": 1.16, "DD-r²SCAN": 1.16, "HISS": 1.18, "r²SCAN": 1.13}, "part_of_each_relaxation_energy_from_ions_beyond_the_cell_eV": 0.33, "states": [{"charge": 3, "net_spin_μB": 0, "structure_in_HSE06": "One O lies between the sites, with 1 N at 1.46 Å, 1 Al at 1.85 Å, 1 O at 2.36 Å and 2 La at 2.40 to 2.41 Å. One N lies on a 6-fold site of O, with 2 O at 1.46 Å, 2 Al at 2.08 Å and 3 La at 2.78 to 2.83 Å. One O lies between the sites, with 1 N at 1.46 Å, 1 Al at 1.85 Å, 1 O at 2.36 Å and 2 La at 2.40 to 2.41 Å. A 6-fold site of O is empty, 1.18 Å from the O, 2.60 Å from the N and 3.48 Å from the O. A 6-fold site of O is empty, 3.48 Å from the O, 2.60 Å from the N and 1.18 Å from the O. The two empty sites are 4.55 Å apart.", "relaxation_energy_eV": {"HSE06": 1.41, "DD-r²SCAN": 1.47, "HISS": 1.88, "r²SCAN": 0.45}, "phonon_energy_meV": {"HSE06": 48, "DD-r²SCAN": 54, "HISS": 58, "r²SCAN": 47}, "Huang_Rhys_factor": {"HSE06": 27.0, "DD-r²SCAN": 25.0, "HISS": 31.0, "r²SCAN": 6.9}}, {"charge": 2, "net_spin_μB": 1, "structure_in_HSE06": "One N lies on a 6-fold site of O, with 1 O at 1.38 Å, 2 Al at 1.99 to 2.06 Å and 3 La at 2.75 to 2.85 Å. One O lies between the sites, with 1 N at 1.38 Å, 1 Al at 1.87 Å and 2 La at 2.39 to 2.46 Å. A 6-fold site of O is empty, 2.51 Å from the N and 1.16 Å from the O. Those two atoms are 1.38 Å apart.", "relaxation_is_a_rough_one_from_an_extended_curve_in": "HSE06, DD-r²SCAN, HISS and r²SCAN", "relaxation_energy_eV": {"HSE06": 5.29, "DD-r²SCAN": 5.4, "HISS": 5.94, "r²SCAN": 4.8}, "phonon_energy_meV": {"HSE06": 32, "DD-r²SCAN": 36, "HISS": 36, "r²SCAN": 35}, "Huang_Rhys_factor": {"HSE06": 160.0, "DD-r²SCAN": 140.0, "HISS": 160.0, "r²SCAN": 130.0}}], "electron_capture": {"reaction": "N_O(+3) + e⁻ → N_O(+2)", "centre": "attractive", "energy_released_eV": {"HSE06": 4.8, "DD-r²SCAN": 5.35, "HISS": 5.03, "r²SCAN": 4.74}, "barrier_rests_on_an_extended_curve_in": "HSE06, DD-r²SCAN, HISS and r²SCAN", "barrier_on_the_curves_eV": {"HSE06": 0.03, "DD-r²SCAN": 0.0, "HISS": 0.07, "r²SCAN": 0.0}, "no_cross_section": "No usable electron–phonon coupling was obtained."}, "hole_capture": {"reaction": "N_O(+2) + h⁺ → N_O(+3)", "centre": "repulsive", "energy_released_eV": {"HSE06": 0.67, "DD-r²SCAN": 0.89, "HISS": 1.13, "r²SCAN": -0.35}, "barrier_rests_on_an_extended_curve_in": "r²SCAN", "no_cross_section": "No usable electron–phonon coupling was obtained."}, "agreement_between_methods": {"the_level_lies": {"in the gap's lower half": "HSE06, DD-r²SCAN and HISS", "outside the gap": "r²SCAN"}, "the_lower_barrier_on_the_curves_is": {"the electron's": "HSE06, DD-r²SCAN, HISS and r²SCAN"}, "the_electron's_capture_is": {"not inverted": "HSE06, DD-r²SCAN, HISS and r²SCAN"}, "the_hole's_capture_is": {"not inverted": "HSE06, DD-r²SCAN, HISS and r²SCAN"}, "range_of_λ_among_the_hybrids_as_percent_of_its_mean": 16}, "atoms_in_HSE06": {"orbital_that_takes_the_carrier": "By Löwdin's projections at x = 0.5 and one k-point, which can make like atoms differ, it has 49% on N1 (mostly p), 23% on O1 (mostly p) and 11% on O2 (mostly p), and 1% on the half of the atoms that is furthest from the defect.", "bonds_and_near_distances_that_change_most_Å_from_+3_to_+2": ["O1–N1 1.458 → 2.709", "O1–Al3 2.969 → 1.922", "O1–La5 3.647 → 2.686", "O1–La8 3.672 → 2.894", "La3–O7 2.914 → 2.569", "La3–O1 2.409 → 2.675"], "columns": "atom | place at x = 0, in Å from the defect's middle | move to x = 1, in Å | moments at x = 0 and 1, in μB | Bader charges likewise", "nearest_atoms": ["N1 | 0.42 0.73 0.00 | 0.04 0.01 0.13 | 0.00 0.57 | -0.44 -0.76", "O1 | -0.19 0.10 -1.16 | -0.55 -0.13 -1.01 | 0.00 0.04 | -1.01 -1.58", "O2 | 0.18 -0.11 1.16 | 0.01 0.08 0.07 | 0.00 0.18 | -1.01 -0.94", "Al1 | -1.07 1.72 -1.05 | 0.06 -0.20 -0.04 | 0.00 0.01 | 2.58 2.58", "Al2 | 2.02 -0.07 1.05 | 0.02 0.02 0.00 | 0.00 0.01 | 2.58 2.58", "Al3 | -0.91 -1.74 -3.38 | 0.00 0.15 0.10 | 0.00 0.00 | 2.57 2.59", "Al4 | -1.05 -1.66 3.38 | 0.00 -0.02 -0.01 | 0.00 0.00 | 2.57 2.57", "La1 | -1.06 1.64 2.23 | -0.02 0.05 0.04 | 0.00 0.02 | 2.20 2.19", "La2 | 1.95 -0.10 -2.23 | -0.14 0.03 -0.01 | 0.00 0.02 | 2.20 2.20", "La3 | -1.05 -1.83 0.00 | 0.03 0.12 -0.10 | 0.00 0.02 | 2.21 2.20", "O3 | 0.48 -0.79 -4.18 | 0.06 -0.18 -0.18 | 0.00 0.00 | -1.60 -1.59", "O4 | -0.93 0.02 4.18 | -0.06 -0.07 0.10 | 0.00 0.00 | -1.60 -1.61", "O5 | 0.56 -2.12 4.22 | 0.01 -0.03 -0.03 | 0.00 0.00 | -1.59 -1.59", "O6 | -2.12 -0.57 -4.22 | -0.03 -0.10 -0.17 | 0.00 0.00 | -1.59 -1.59", "O7 | -2.27 0.82 0.08 | 0.05 -0.25 -0.10 | 0.00 0.00 | -1.60 -1.60", "La4 | 1.81 0.01 4.42 | 0.00 -0.01 0.03 | 0.00 0.00 | 2.20 2.20", "La5 | -0.89 1.57 -4.42 | -0.02 -0.06 0.06 | 0.00 0.00 | 2.20 2.20", "La6 | 1.81 3.14 0.00 | 0.01 -0.01 0.01 | 0.00 0.03 | 2.21 2.20", "La7 | 1.81 -3.24 2.17 | -0.02 0.03 0.00 | 0.00 0.00 | 2.20 2.20", "La8 | -3.71 -0.05 -2.17 | 0.08 0.01 -0.02 | 0.00 0.00 | 2.20 2.20"]}, "curves_in_HSE06": {"columns": "x | Q in u½Å | the cell's energy in eV above its own minimum, of N_O(+3) | of N_O(+2). Brackets mark a point that the curve leaves out, as one charge's electrons are changing their state there or before it, and a dash one that wasn't obtained.", "points": ["-0.28 | -2.34 | 2.667 | (7.172)", "-0.23 | -1.88 | 1.455 | (5.943)", "-0.16 | -1.35 | 0.630 | (5.098)", "-0.12 | -0.99 | 0.300 | (4.750)", "0.00 | 0.00 | 0.000 | (4.349)", "0.10 | 0.83 | 0.112 | (3.978)", "0.20 | 1.66 | 0.342 | 3.218", "0.30 | 2.48 | 0.586 | 2.470", "0.40 | 3.31 | 0.796 | 1.849", "0.50 | 4.14 | 0.950 | 1.340", "0.60 | 4.97 | 1.038 | 0.913", "0.70 | 5.79 | 1.065 | 0.555", "0.80 | 6.62 | 1.050 | 0.269", "0.90 | 7.45 | 1.036 | 0.074", "1.00 | 8.28 | 1.078 | 0.000", "1.14 | 9.44 | (1.359) | 0.186", "1.25 | 10.33 | (1.846) | 0.634", "1.36 | 11.22 | (2.664) | 1.429", "1.46 | 12.10 | (3.868) | 2.623"]}, "host_crystal": {"primitive_cell_Å": ["-2.6844 1.5498 4.3704", "-2.6844 -1.5498 -4.3704", "0.0000 -3.0997 4.3704"], "supercell_matrix": [[-1, 1, -1], [-1, 1, 3], [3, 1, -1]], "nearest_image_Å": 13.1, "means_over_directions_in_r²SCAN": {"optical_permittivity": 4.42, "static_permittivity": 27.1, "mean_longitudinal_optical_phonon_meV": 78}, "masses_of_one_band_and_valley_in_HSE06": {"electron": {"density_of_states": 0.57, "harmonic_mean": 0.56}, "hole": {"density_of_states": 2.6, "harmonic_mean": 1.6}}}, "notes_on_the_results": {"notes_with_values_in_HSE06_unless_they_name_another_method": ["This N_O(+3) lies 0.69 eV above the lowest that was found at that charge, and so is metastable. The level between the two charges' lowest states is at 1.36 eV from the valence band's edge.", "At the other charge's structure N_O(+3) has a lower electronic state than the one whose values are given: by 0.34 eV in HSE06 (net spin 2 μB), 0.32 eV in DD-r²SCAN (net spin 0 μB), 0.52 eV in HISS (net spin 2 μB) and 0.22 eV in r²SCAN (net spin 0.6 μB).", "N_O(+2) is never the lowest charge (a negative U), by at least 0.02 eV: +3 and 0 are equal at 1.34 eV from the valence band's edge.", "In HSE06 and HISS the carrier changes its orbital on the defect between the minima. The curves keep to one orbital, so barriers beyond that change are less sure.", "In HSE06, DD-r²SCAN and HISS an atom moves by over 0.6 Å, so one straight vibration describes the change only roughly.", "In r²SCAN the level lies outside the gap, so one of the two charges would give up its carrier to a band.", "In r²SCAN the relaxation energy of N_O(+3) is from a calculated point that the curves leave out, where the carrier has partly spread. The extended curve passes above it, at 0.73 eV, since the spreading lowers that point and the extension can overshoot, so the hole's barrier is rough.", "In r²SCAN a curve has a hump between the minima, so the straight line is a poor path, and its barriers, phonon energies and cross-sections may be far off."]}, "run_times": ["HSE06 relaxation and search for lower electronic states in our DFT code, 4 runs (160 atoms): 24 to 37 s each on one H100.", "HSE06 in our DFT code: both charges' relaxations, the points of both curves, and the searches for lower electronic states (160 atoms): 304 s on one H100.", "HSE06 relaxation of the perfect supercell, and band edges in the primitive cell, in our DFT code (160 atoms): 13 s on one H100.", "HSE06 electron–phonon couplings with the band edges in our DFT code (160 atoms): 77 s on one H100.", "DD-r²SCAN in our DFT code: both charges' relaxations, the points of both curves, and the searches for lower electronic states (160 atoms): 343 s on one H100.", "DD-r²SCAN relaxation of the perfect supercell, and band edges in the primitive cell, in our DFT code (160 atoms): 14 s on one H100.", "HISS in our DFT code: both charges' relaxations, the points of both curves, and the searches for lower electronic states (160 atoms): 508 s on one H100.", "HISS relaxation of the perfect supercell, and band edges in the primitive cell, in our DFT code (160 atoms): 25 s on one H100.", "r²SCAN in our DFT code: both charges' relaxations, the points of both curves, and the searches for lower electronic states (160 atoms): 1,351 s on 32 vCPUs (Intel Xeon 6975P-C).", "r²SCAN relaxation of the perfect supercell, and band edges in the primitive cell, in our DFT code (160 atoms): 40 s on 32 vCPUs (Intel Xeon)."]}